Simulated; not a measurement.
{"formula": "BaY2PdO5", "space_group": "P4/mbm", "property": "Seebeck coefficient against doping and temperature", "of": {"carriers": "electrons"}, "method": {"name": "Boltzmann equation at a constant relaxation time, on r²SCAN's bands with spin–orbit coupling", "program": "The DFT code and BoltzTraP2 26.3.1"}, "notes": ["BoltzTraP2 interpolated the bands from 106 k-points that symmetry leaves distinct, and misses further points near the edges by about 1 meV.", "Each mass is that of one parabolic band with as many electrons and the same conductivity or Seebeck coefficient.", "The values without an axis are for grains of all orientations side by side.", "While one sign of carrier conducts, the coefficient depends on how the relaxation time changes with energy, and not on its length. The second set of values has scattering in proportion to the density of states, which in doped crystals missed measurements by more, nearly always falling short, and sometimes had the wrong sign.", "Doping only moves the Fermi level in the static crystal's bands, which is crude at 10²¹ per cm³. Phonon drag and polarons are left out, and whether the crystal can be so doped or so heated isn't calculated.", "The remaining notes are on the crystal's structure and ground state.", "In our tests on compounds of Rh, Ir, Pd, Pt or Au with oxygen or a halogen, the gap in r²SCAN was typically 30 to 50% narrower than HSE06's, which may itself be too wide."], "caution": "Some of these results are doubtful; see the notes after them.", "values": {"net_doping_per_cm3": [1e+18, 1e+19, 1e+20, 1e+21], "seebeck_coefficient_microvolt_per_K": {"300 K": [-755, -556, -358, -164], "600 K": [-805, -606, -408, -208], "900 K": [-821, -623, -424, -222]}, "seebeck_coefficient_with_scattering_by_density_of_states_microvolt_per_K": {"300 K": [-725, -527, -330, -146], "600 K": [-796, -598, -399, -203], "900 K": [-819, -620, -422, -222]}, "seebeck_coefficient_by_axis_microvolt_per_K": {"a": {"300 K": [-725, -526, -328, -128], "600 K": [-760, -561, -362, -158], "900 K": [-776, -577, -378, -173]}, "c": {"300 K": [-771, -573, -375, -181], "600 K": [-820, -622, -423, -223], "900 K": [-833, -635, -436, -234]}}, "conductivity_over_relaxation_time_1e18_per_ohm_m_s": {"300 K": [0.007, 0.07, 0.69, 6.3], "600 K": [0.0052, 0.052, 0.52, 4.9], "900 K": [0.0041, 0.041, 0.41, 3.9]}, "conductivity_over_relaxation_time_by_axis_1e18_per_ohm_m_s": {"a": {"300 K": [0.0037, 0.037, 0.36, 3.0], "600 K": [0.002, 0.02, 0.2, 1.7], "900 K": [0.0013, 0.013, 0.13, 1.1]}, "c": {"300 K": [0.014, 0.14, 1.4, 13], "600 K": [0.012, 0.12, 1.2, 11], "900 K": [0.0098, 0.098, 0.98, 9.4]}}, "fermi_level_above_the_conduction_band_bottom_eV": {"300 K": [-0.17, -0.11, -0.05, 0.02], "600 K": [-0.39, -0.27, -0.15, -0.03], "900 K": [-0.63, -0.45, -0.27, -0.08]}, "conductivity_mass_in_electron_masses": {"300 K": [4.0, 4.0, 4.1, 4.4], "600 K": [5.4, 5.4, 5.4, 5.8], "900 K": [6.8, 6.8, 6.9, 7.3]}, "seebeck_mass_in_electron_masses": {"300 K": [7.6, 7.6, 7.5, 7.0], "600 K": [5.6, 5.6, 5.5, 5.1], "900 K": [4.2, 4.2, 4.2, 3.9]}, "highest_power_factor_over_relaxation_time_1e10_W_per_m_K2_s": {"300 K": 17, "600 K": 21, "900 K": 19}, "doping_at_that_power_factor_per_cm3": {"300 K": 8e+20, "600 K": 1e+21, "900 K": 1e+21}, "seebeck_coefficient_at_that_power_factor_microvolt_per_K": {"300 K": -180, "600 K": -208, "900 K": -222}, "gap_of_these_bands_eV": 2.51}, "structure": {"cell": {"a": 6.525, "c": 5.86}, "sites": [["Ba", "2a", 0, 0, 0], ["Y", "4h", 0.1736, 0.6736, 0.5], ["Pd", "2d", 0, 0.5, 0], ["O", "2b", 0, 0, 0.5], ["O", "8k", 0.3593, 0.8593, 0.2587]], "relaxed_in": "r²SCAN", "starting_structure": "a measured one from the Crystallography Open Database"}, "ground_state": {"method": "r²SCAN", "program": "dft", "energy_above_hull_meV_per_atom": 5, "magnetic_order": "none"}, "notes_on_the_results": {"notes": ["The bands have a gap of 2.51 eV, against a gap of 2.52 eV without spin–orbit coupling.", "Within 0.3 eV of their bottom, the conduction bands have minima at a point near k = (0.28, 0.28, 0.5) (4 valleys) and at R (2 valleys, 0.02 eV higher). Here k is in the reciprocal axes of the conventional cell. Valleys with a barrier of under 15 meV between them count as one.", "The highest power factor is sought among the dopings of 10¹⁷ to 10²¹ per cm³ that give the coefficient the carriers' own sign, and leave the Fermi level within 0.5 eV of the gap. At 600 and 900 K it is still rising at one of those limits."], "on_the_method": {"known_error": "In our only tests with gaps over 1 eV in r²SCAN, on three oxides and TiCoSb, whose gaps reach 2.2 eV, it fell short of all 14 measured coefficients, typically by a third."}}, "run_times": {"this_property": ["r²SCAN+SOC single point with band energies, 2 runs (18 atoms, 36 k-points): 18 s (bands at 26 k-points) and 63 s (bands at 120 k-points) on 16 vCPUs (AMD EPYC).", "BoltzTraP2, band interpolation and Boltzmann transport (18 atoms, 14 bands, 106 irreducible k-points): 4 s on 4 vCPUs (AMD EPYC).", "BoltzTraP2, band interpolation and search for valleys (18 atoms, 14 bands, 106 irreducible k-points): 2 s on 4 vCPUs (AMD EPYC).", "Together these used 22 vCPU-minutes."]}}